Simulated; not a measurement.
{"formula": "Ba2Mn2S5", "space_group": "P4/mmm", "property": "plasma frequency and Fermi velocity", "method": {"name": "r²SCAN", "program": "The DFT code and BoltzTraP2 26.3.1", "known_error": "In our tests on 28 metals, its plasma frequencies missed the measured ones by 13% in the median and were mostly too high, most of all in the magnets Fe and FeSn, at 1.7 and 2.6 times the measured."}, "notes": ["BoltzTraP2 interpolated the bands from 840 irreducible k-points. The sums over the Fermi surface are at 300 K, without spin–orbit coupling. The plasma frequency is Drude's, unscreened. All electrons are taken to have one mean free path λ, which isn't calculated. Correlations that make electrons heavier are left out.", "These are the figures of the magnetic order that is given, and can change much with that order.", "The remaining notes are on the crystal's structure and ground state.", "Without a U, r²SCAN can turn an insulating sulfide or selenide with moments into a metal, as r²SCAN did GaV₄S₈ in our tests, though most such metals had no gap in HSE06 either.", "r²SCAN can give a metal moments that are too large, or that the real one lacks, and can choose the wrong order."], "caution": "Some of these results are doubtful; see the notes after them.", "values": {"plasma_frequency_eV": 2.73, "rms_fermi_velocity_1e5_m_per_s": 4.56, "resistivity_times_mean_free_path_1e-16_ohm_m2": 34.0, "lowest_plasma_frequency_eV": 0.03, "highest_plasma_frequency_eV": 3.34, "resistivity_times_mean_free_path_along_best_axis_1e-16_ohm_m2": 22.7, "resistivity_times_mean_free_path_along_worst_axis_1e-16_ohm_m2": null}, "structure": {"cell": {"a": 4.759, "c": 9.57}, "sites": [["Ba", "1a", 0, 0, 0], ["Ba", "1b", 0, 0, 0.5], ["Mn", "2h", 0.5, 0.5, 0.2416], ["S", "1c", 0.5, 0.5, 0], ["S", "4i", 0, 0.5, 0.2769]], "relaxed_in": "r²SCAN", "starting_structure": "a calculated one from the Alexandria database"}, "ground_state": {"method": "r²SCAN", "program": "dft", "energy_above_hull_meV_per_atom": 93, "magnetic_order": "antiferromagnetic", "kind_of_order_is_decided_in_this_method": false}, "notes_on_the_results": {"notes": ["The plasma frequency is 3.34 eV in the ab plane and 0.03 along c, with a root mean square of 2.73. On their own k-mesh, these sums have 0.33 states per eV and atom at the Fermi level.", "The resistivity times λ is 22.7 × 10⁻¹⁶ Ω m² in the ab plane and 90000 along c, with a harmonic mean of 34.0. A product of over 999 isn't given as a value, since it is only rough, and the k-mesh's noise can make it far too low.", "A plasma frequency under 0.2 eV may be mostly the k-mesh's noise.", "The remaining notes are on the crystal's structure and ground state.", "The magnetic order is undecided, since the lowest states are too close to rank with confidence."]}, "run_times": {"this_property": ["r²SCAN single point with band energies, 10 runs (18 atoms, 256 k-points, spin-polarised): from 17 s (bands at 30 k-points) to 72 s (bands at 320 k-points) on 16 vCPUs, summing to 7.4 min.", "BoltzTraP2, band interpolation and Boltzmann transport, 5 runs (18 atoms, 14 bands): from 6 s (30 irreducible k-points) to 10 s (840 irreducible k-points) on 4 vCPUs, summing to 36 s.", "Together these used 2.0 vCPU-hours."]}}